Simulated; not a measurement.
{"formula": "NaPbYCl6", "space_group": "P-31c", "property": "effective masses", "method": {"name": "r²SCAN+rVV10 without spin–orbit coupling or phonons, as the bare bands' conductivity masses, averaged over each edge's carriers at 300 K", "program": "The DFT code and BoltzTraP2 26.3.1", "known_error": "Without spin–orbit coupling, masses in compounds of Tl, Pb, Bi, Po or At can be far off, and in our tests on two lead chalcogenides were about four times the measured ones or more."}, "notes": ["A carrier's mass is the harmonic mean over directions.", "The distance to the next band is the least at one k-point, among the states within 0.1 eV of the edge.", "Spin–orbit coupling on its heavy atoms can change the masses markedly.", "The remaining notes are on the crystal's structure and ground state.", "The gap of a halide in r²SCAN+rVV10 is typically 25 to 35% too narrow, by our tests.", "With spin–orbit coupling a gap in r²SCAN+rVV10 is usually too narrow, so it needn't be nearer the real one than the gap without."], "structure": {"cell": {"a": 6.906, "c": 12.255}, "sites": [["Na", "2c", "1/3", "2/3", 0.25], ["Pb", "2b", 0, 0, 0], ["Y", "2d", "2/3", "1/3", 0.25], ["Cl", "12i", 0.0121, 0.3576, 0.6283]], "relaxed_in": "r²SCAN+rVV10", "starting_structure": "a calculated one from the Alexandria database"}, "values": {"electron_mass_mₑ": 1.3, "electron_masses_by_direction_mₑ": {"in the ab plane": 1.7, "along c": 0.95}, "electron_density_of_states_mass_mₑ": 2.6, "effective_density_of_conduction_states_at_300_K_per_cm3": 1.1e+20, "conduction_bottom_at": "M", "distance_to_the_next_conduction_band_eV": 0.15, "hole_mass_mₑ": 0.84, "hole_masses_by_direction_mₑ": {"in the ab plane": 0.83, "along c": 0.85}, "hole_density_of_states_mass_mₑ": 0.79, "effective_density_of_valence_states_at_300_K_per_cm3": 1.8e+19, "valence_top_at": "Γ", "distance_to_the_next_valence_band_eV": 0.42}, "ground_state": {"method": "r²SCAN+rVV10", "program": "dft", "energy_above_hull_meV_per_atom": 26, "magnetic_order": "none"}, "run_times": {"this_property": ["r²SCAN+rVV10 single point with band energies, 5 runs (18 atoms, 32 k-points): from 11 s (bands at 24 k-points) to 31 s (bands at 320 k-points) on 16 vCPUs (Intel Xeon), summing to 1.8 min.", "r²SCAN+rVV10 single point with band energies (18 atoms, 32 k-points, bands at 3 k-points): 19 s on 4 vCPUs (Intel Xeon).", "BoltzTraP2, band interpolation and Boltzmann transport (18 atoms, 8 bands, 275 irreducible k-points): 19 s on 4 vCPUs (AMD EPYC).", "Together these used 31 vCPU-minutes."]}}